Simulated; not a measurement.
{"material": "amorphous Al₂O₃", "defect": "Eu in place of Al", "method": "These results are calculated by density functional theory, in the hybrid HSE06 unless a key names another functional. The film is modelled by 6 periodic cells, with no surface, which were chosen from 8 for a low energy and a wide gap. First the learned potential PET-MAD-S 1.6 quenched them from the melt at about 60 K/ps, with springs to keep hot anions from pairing. r²SCAN then aged each by keeping whichever of over 100 local disturbances lowered it, and r²SCAN+rVV10 relaxed it to zero stress. Plain r²SCAN then relaxed its atoms once more. Each site is a random Al atom of a cell. The film only relaxes about the defect, and isn't melted or annealed with it, so an impurity that was there during growth may be bonded otherwise. Our plane-wave PAW DFT code relaxed each charge at fixed volume and spin, first in r²SCAN (500 eV) from distorted starts and from the neighbouring charges' structures, and then in HSE06 (450 eV) from the best of those, at the k-point (¼, ¼, ¼), with Γ too for the band edges. Spin–orbit coupling and zero-point motion are left out. Charged cells have Kumagai and Oba's correction, and vertical levels that of Gake et al., both in our own code, with the film's dielectric constants from perturbation theory in r²SCAN, at Γ in one to three of its cells.", "known_error": "In our tests, mostly on vacancies, H and main-group guests in oxides and nitrides, a site's thermodynamic level in HSE06 moved by 0.05 eV in VASP at the same structures (root mean square), by 0.2 in a cell four times as large, and by 0.2 with 60% more starts, which moved a mean of six sites by 0.1. Most hardly moved, and a few by 1 eV or more. Those starts moved HSE06's vertical levels by 0.4 eV, and formation energies in both HSE06 and r²SCAN by 0.2, apart from two sites in Si₃N₄. Where we compared them, HSE06's gaps of such cells lay from about 1.5 eV under measured ones (SiO₂ and AlN) to about 1 over (Nb₂O₅), so whether a level near an edge is in a real film's gap isn't settled.", "check_against_measurements": "In HSE06, eleven vertical levels in amorphous oxides were 0.9 eV from measured absorption, photoemission and detrapping energies (root mean square), which misses our bar of 0.6, though an absorption also has the attraction that these leave out. The error in a change was 1.2 eV, against 2.1 for predicting none. HSE06's thermodynamic levels in two silicate glasses failed against redox potentials in melts: under 80% of pairs were in order, and changes were worse than predicting none. A melt compensates each charge and these cells don't, and the errors follow the defect's charge, by about 1 eV for each unit.", "warnings": ["Where a relaxed state has an unpaired hole on the film's anions, its spin was only tried parallel to the 4f shell's."], "definitions": "A level is the Fermi level at which two relaxed charges are equal in energy, whatever barrier lies between them. A vertical level keeps the atoms of its first charge, and has no attraction between electron and hole. Each method's edges are its own highest filled and lowest empty levels of the same cell with nothing added. They can be tail states, and they and the film's own traps can lie on the miscoordinated atoms that a fast quench leaves. U is the level at which a charge gains an electron less that at which it loses one. It is given only at sites where every carrier is on or beside the defect, and the spin on the Eu changes in both steps with no bond between anions made or broken, so its mean needn't be the difference of the mean levels. A carrier counts as spread if under about half of it lies in a sphere of 15 atoms' volume. So small a cell can't hold a shallow, hydrogen-like state. A state with no unpaired electron is spin-restricted. Each method has its own state of each charge, which is the lowest that it found, except that one with a spread carrier has to be 0.7 eV lower to count, and one with a carrier trapped elsewhere 0.5 eV. Charges that weren't tried can be lower, as the film itself can trap further carriers. A bond is any contact within 0.45 Å of the covalent radii's sum that no third atom bridges at over 80°. Formation energies have the Fermi level at the method's own valence edge, and exchange atoms with distorted bcc Eu and fcc Al. They leave out what the glass itself gained, where undoing the defect shows a gain. If the Eu held all the change, its formal valence would be the charge plus 3. An atom's spin or share is that in its Voronoi cell.", "charges_tried": ["+1", "0", "−1"], "site": "1 of 6", "place_angstrom": [3.84, 7.44, 8.91], "bonds_of_the_Al_that_was_there_in_r2scan": "O at 1.77, O at 1.78, O at 1.79, O at 1.79 Å", "the_host_cells_atoms_by_number_of_bonds_in_r2scan": {"Al": {"4": 16, "5": 25, "6": 3}, "O": {"3": 57, "4": 9}}, "structure_before_relaxing_made_from_the_r2scan_host": {"lattice_angstrom": [[10.449, 0.259, -0.019], [0.262, 10.756, 0.165], [-0.018, 0.166, 10.526]], "positions_angstrom": {"Al1": [6.58, 10.98, 6.12], "Al2": [1.52, 3.31, 2.31], "Al3": [10.37, 10.93, 10.51], "Al4": [8.77, 9.14, 6.63], "Al5": [0.96, 8.06, 4.69], "Al6": [7.98, 6.15, 5.68], "Al7": [7.41, 5.79, 0.95], "Al8": [1.61, 1.05, 4.25], "Al9": [8.69, 9.91, 3.99], "Al10": [6.87, 8.11, 9.58], "Al11": [3.22, 6.97, 6.41], "Al12": [0.59, 3.12, 9.96], "Al13": [7.49, 10.69, 8.89], "Al14": [1.97, 8.17, 0.34], "Al15": [7.81, 3.78, 6.49], "Al16": [9.69, 1.61, 2.25], "Al17": [6.01, 8.2, 6.85], "Al18": [8.77, 5.45, 8.91], "Al19": [4.64, 2.1, 4.0], "Al20": [2.36, 0.94, 8.54], "Al21": [9.95, 7.95, 9.27], "Al22": [9.3, 7.01, 3.03], "Al23": [0.28, 5.63, 0.72], "Al24": [6.92, 1.86, 1.5], "Al25": [3.53, 3.02, 10.41], "Al26": [8.29, 2.46, 8.82], "Al27": [2.07, 0.73, 1.0], "Al28": [0.48, 2.52, 6.94], "Al29": [1.43, 8.69, 7.69], "Al30": [2.34, 6.33, 3.1], "Al31": [4.79, 7.46, 1.51], "Al32": [3.37, 9.71, 3.6], "Al33": [5.03, 2.28, 7.23], "Al34": [3.55, 10.23, 6.75], "Al35": [7.92, 4.07, 3.42], "Al36": [2.69, 4.0, 5.0], "Al37": [4.94, 5.2, 5.42], "Al38": [5.03, 4.35, 2.28], "Al39": [3.0, 4.25, 7.91], "Al40": [9.11, 1.53, 5.36], "Al41": [6.05, 3.78, 9.64], "Al42": [5.94, 10.16, 3.1], "Al43": [8.3, 9.64, 1.15], "O44": [1.94, 4.58, 3.37], "O45": [7.37, 9.26, 7.85], "O46": [2.87, 2.28, 4.47], "O47": [5.61, 1.81, 5.51], "O48": [8.24, 3.07, 4.85], "O49": [7.26, 5.09, 9.97], "O50": [0.45, 1.38, 5.6], "O51": [5.01, 6.96, 5.99], "O52": [10.07, 8.86, 7.75], "O53": [2.48, 8.13, 3.67], "O54": [6.75, 4.95, 2.36], "O55": [8.8, 0.74, 9.12], "O56": [8.7, 5.3, 7.07], "O57": [3.09, 5.77, 5.11], "O58": [8.58, 5.74, 4.06], "O59": [0.42, 1.44, 0.49], "O60": [3.13, 1.2, 10.1], "O61": [4.38, 0.35, 3.52], "O62": [6.9, 3.4, 7.97], "O63": [2.2, 10.81, 2.81], "O64": [1.96, 10.34, 7.85], "O65": [0.55, 2.14, 3.14], "O66": [9.4, 3.76, 9.33], "O67": [7.03, 10.84, 1.94], "O68": [7.63, 7.79, 6.01], "O69": [8.44, 10.92, 6.26], "O70": [6.68, 4.94, 5.61], "O71": [0.93, 1.95, 8.52], "O72": [2.21, 3.86, 9.5], "O73": [0.57, 3.97, 1.0], "O74": [9.1, 6.2, 1.45], "O75": [1.55, 7.63, 6.25], "O76": [3.39, 8.48, 7.52], "O77": [3.28, 6.01, 8.01], "O78": [5.64, 2.51, 2.51], "O79": [9.16, 0.23, 1.28], "O80": [1.66, 3.81, 6.61], "O81": [7.11, 9.7, 10.31], "O82": [8.29, 7.22, 9.16], "O83": [4.59, 4.06, 4.02], "O84": [6.38, 7.2, 0.72], "O85": [4.09, 6.06, 2.31], "O86": [1.51, 6.75, 1.33], "O87": [4.86, 3.98, 0.5], "O88": [5.26, 9.76, 6.36], "O89": [4.51, 3.19, 8.81], "O90": [9.11, 2.58, 7.05], "O91": [0.46, 6.75, 3.66], "O92": [5.56, 7.6, 8.55], "O93": [9.7, 9.16, 10.57], "O94": [8.35, 2.8, 2.16], "O95": [4.81, 8.87, 2.59], "O96": [3.57, 1.15, 7.28], "O97": [8.56, 8.64, 2.68], "O98": [4.19, 3.9, 6.51], "O99": [6.98, 2.36, 10.28], "O100": [3.71, 7.99, 10.61], "O101": [1.62, 10.07, 10.91], "O102": [6.21, 0.95, 7.76], "O103": [2.65, 10.26, 5.2], "O104": [9.19, 0.72, 3.74], "O105": [2.79, 2.45, 1.48], "O106": [7.01, 10.05, 4.48], "O107": [9.82, 9.03, 5.05], "O108": [10.35, 6.18, 9.54], "O109": [1.44, 7.9, 9.27], "Eu110": [3.84, 7.44, 8.91]}}, "gap_in_hse06_ev": 5.67, "gap_in_r2scan_ev": 4.57, "levels": [{"charges": "+1/0", "above_valence_edge_in_hse06_ev": 0.71, "below_conduction_edge_in_hse06_ev": 4.97, "above_valence_edge_in_r2scan_ev": 0.03, "notes_on_hse06": ["Here a carrier lies mainly on the film's atoms beyond the defect's first neighbours at charge +1, in a trap that the film has anyway or that the defect made."]}, {"charges": "0/−1", "above_valence_edge_in_hse06_ev": 3.56, "below_conduction_edge_in_hse06_ev": 2.11, "above_valence_edge_in_r2scan_ev": 2.69}], "vertical_levels": [{"from_charge": "0", "to_charge": "−1", "above_valence_edge_in_hse06_ev": 5.04, "below_conduction_edge_in_hse06_ev": 0.63}, {"from_charge": "−1", "to_charge": "0", "above_valence_edge_in_hse06_ev": 2.2, "below_conduction_edge_in_hse06_ev": 3.47}], "states_in_hse06": [{"charge": "+1", "unpaired_electrons": 7, "carriers": "some trapped elsewhere in the film", "lowest_of_the_charges_tried_at_fermi_levels": "below 0.71 eV", "formation_energy_in_r2scan_ev": 0.95, "correction_included_in_hse06_ev": 0.47, "bonds_of_the_added_Eu": "O at 2.14, O at 2.23, O at 2.27, O at 2.60, O at 2.75, O at 2.88, O at 3.06, O at 3.07 Å", "atoms_with_most_spin": [{"atom": "Eu110", "spin": 6.03}, {"atom": "O76", "spin": 0.63, "from_the_added_atom_angstrom": 3.2, "bonds": "Al at 1.80, Al at 1.91, Al at 2.00 Å"}, {"atom": "O75", "spin": 0.31, "from_the_added_atom_angstrom": 4.3, "bonds": "Al at 1.77, Al at 1.81, Al at 1.86 Å"}], "other_minima": [{"uncorrected_energy_over_this_in_hse06_ev": 0.59, "unpaired_electrons": 7}], "unpaired_electrons_tried_in_either_method": [7], "starts": {"HSE06": 3, "r²SCAN": 9}, "largest_force_ev_per_angstrom": 0.03, "relaxed_positions_of_atoms_that_moved_over_0.15_angstrom": {"Al11": [3.3, 6.84, 6.4], "Al14": [1.92, 8.28, 0.46], "Al29": [1.46, 8.63, 7.83], "Al31": [4.8, 7.56, 1.76], "Al39": [2.94, 4.1, 7.76], "O76": [3.36, 8.43, 7.24], "O77": [3.17, 5.82, 7.84], "O78": [5.55, 2.53, 2.38], "O82": [8.24, 7.22, 9.31], "O84": [6.22, 7.16, 0.7], "O87": [4.78, 4.15, 0.37], "O95": [4.94, 8.81, 2.92], "O100": [3.65, 8.27, 11.06], "O109": [1.53, 7.84, 9.39], "Eu110": [3.88, 6.48, 9.75]}}, {"charge": "0", "unpaired_electrons": 6, "carriers": "on or beside the defect", "lowest_of_the_charges_tried_at_fermi_levels": "above 0.71 eV and below 3.56 eV", "formation_energy_in_r2scan_ev": 0.98, "bonds_of_the_added_Eu": "O at 2.11, O at 2.18, O at 2.24, O at 2.41, O at 2.48, O at 3.07 Å", "atoms_with_most_spin": [{"atom": "Eu110", "spin": 6.03}], "unpaired_electrons_tried_in_either_method": [6], "starts": {"HSE06": 1, "r²SCAN": 10}, "largest_force_ev_per_angstrom": 0.014, "relaxed_positions_of_atoms_that_moved_over_0.15_angstrom": {"Al14": [1.88, 8.3, 0.52], "Al31": [4.79, 7.55, 1.73], "Al39": [2.93, 4.09, 7.78], "O45": [7.47, 9.29, 7.96], "O77": [3.1, 5.81, 7.75], "O82": [8.32, 7.23, 9.33], "O92": [5.69, 7.54, 8.49], "O95": [4.93, 8.8, 2.93], "O100": [3.62, 8.36, 11.11], "O109": [1.52, 7.9, 9.4], "Eu110": [3.8, 6.93, 9.39]}}, {"charge": "−1", "unpaired_electrons": 7, "carriers": "on or beside the defect", "lowest_of_the_charges_tried_at_fermi_levels": "above 3.56 eV", "formation_energy_in_r2scan_ev": 3.67, "correction_included_in_hse06_ev": 0.01, "bonds_of_the_added_Eu": "O at 2.24, O at 2.37, O at 2.44, O at 2.73, O at 2.88, O at 2.98, O at 3.09 Å", "atoms_with_most_spin": [{"atom": "Eu110", "spin": 6.94}], "unpaired_electrons_tried_in_either_method": [7], "starts": {"HSE06": 1, "r²SCAN": 9}, "largest_force_ev_per_angstrom": 0.035, "relaxed_positions_of_atoms_that_moved_over_0.15_angstrom": {"Al14": [1.98, 8.29, 0.44], "Al17": [5.86, 8.13, 6.87], "Al29": [1.54, 8.56, 7.75], "Al31": [4.82, 7.58, 1.73], "Al39": [2.87, 4.14, 7.73], "O45": [7.47, 9.31, 7.97], "O76": [3.39, 8.44, 7.34], "O77": [3.06, 5.82, 7.75], "O80": [1.59, 3.71, 6.47], "O82": [8.31, 7.24, 9.36], "O95": [4.94, 8.79, 2.99], "O100": [3.67, 8.43, 11.14], "Eu110": [3.92, 6.46, 9.72]}}]}